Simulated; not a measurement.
{"formula": "MgTi2O5", "space_group": "Cmcm", "property": "point defect", "of": {"defect": "Mg on Ti's site"}, "method": {"name": "HSE06 supercell at one k-point, with the atoms held where r²SCAN left them after a search in PBEsol, and corrected for its size", "program": "VASP 6.6.1, with our DFT code for the band gap and the permittivities, and pydefect 0.10.1 for the correction", "known_error": "This sort of defect wasn't checked systematically, but donors' levels deeper than 0.1 eV were 0.3 eV from measured ones on average, and anion vacancies' 0.5 eV."}, "notes": ["Charges from +2 to −2 were calculated, in a supercell of 80 atoms whose images lie 9.7 Å apart. There, at one mean-value k-point, away from Γ, VASP relaxed 14 defect structures with PBEsol, and then, with r²SCAN, the best at each charge that the defect held. A relaxation stops, often at its first step in the second functional, once it is predicted to gain under 4 meV more in the first or 8 meV in the second, and that gain is counted. One that runs out of steps may have up to 50 meV left. The size correction (after Kumagai and Oba) uses a static permittivity of 19 to 27 by axis.", "Only the nearest neighbours are listed, so longer bonds may be left out.", "In such a compound of Ti, HSE06's gap may be too wide as well as too narrow, and the levels' depths err with it.", "The remaining notes are on the crystal's structure and ground state.", "In a wide-gap oxide of Ti, V, Nb, Ta, Mo or W, the gap in r²SCAN is typically 0 to 15% below the measured edge of absorption, by our tests."], "caution": "Some of these results are doubtful; see the notes after them.", "structure": {"cell": {"a": 3.729, "b": 9.725, "c": 10.015}, "sites": [["Mg", "4c", 0, 0.196, 0.25], ["Ti", "8f", 0, 0.1328, 0.5672], ["O", "4c", 0, 0.7832, 0.25], ["O", "8f", 0, 0.0465, 0.113], ["O", "8f", 0, 0.3137, 0.0623]], "relaxed_in": "r²SCAN", "starting_structure": "a calculated one from the Materials Project"}, "values": {"host_band_gap_eV": 4.48, "stable_charges": null, "transition_levels": [{"charges": "+1/-2", "above_valence_band_eV": null, "below_conduction_band_eV": null}]}, "ground_state": {"method": "r²SCAN", "program": "our DFT code", "energy_above_hull_meV_per_atom": 0, "magnetic_order": "none"}, "notes_on_the_results": {"notes": ["VASP then ran HSE06 on four of the defect's structures and on the perfect cell, with the atoms held. Those are the states that were stable in r²SCAN or might become so, and the hybrid hasn't tested any other charge. The valence-band top is the perfect cell's highest level, moved by r²SCAN's step from its k-point to the true top, and the gap of 4.5 eV is HSE06's by our DFT code.", "The study in r²SCAN has these doubts. The closed shell at a charge of 0 came out unstable beside a stable open one, from whose structure it wasn't started. So a lower form or spin of it may have been missed, and its energy and levels aren't settled. The hybrid ran only on its structures, so a level beside a charge of 0 isn't settled here either.", "As the Fermi level rises through the gap, the defect's charge seems to go from +1 to −2. (+1/−2) isn't settled, and came out 1.64 eV above the valence-band top and 2.84 eV below the conduction-band bottom. It takes more than one electron at once (negative U), and there the charge 0 lies 0.11 eV higher and −1 lies 0.30 eV higher.", "Counting from the valence-band top, the study from r²SCAN's energies, in the same gap, has (+1/−2) at 1.43 eV. Not all of that study's levels are settled.", "At a charge of −2, it has 6 O at 1.96 to 2.26 Å, where Ti had 6 O at 1.80 to 2.19 Å. At a charge of +1, with one unpaired electron and 95% of the atoms' spin on two O, it has 5 O at 1.94 to 2.10 Å, where Ti had 6 O at 1.80 to 2.19 Å, and 2 O atoms have moved 0.7 Å off their sites.", "At a charge of +1, HSE06 leaves a force of 1.5 eV/Å, net of any in the perfect cell, on an atom, so that state might gain up to some tenths of an eV by relaxing."]}, "run_times": {"this_property": ["Our DFT code, r²SCAN single point (16 atoms, 48 k-points): 5 s on 4 vCPUs (AMD EPYC).", "Our DFT code, HSE06 single point with band energies (16 atoms, 30 k-points, bands at 3 k-points): 40 s on 16 vCPUs (AMD EPYC).", "Our DFT code, r²SCAN single point with band energies (16 atoms, 108 k-points, bands at 4 k-points): 7 s on 4 vCPUs (AMD EPYC).", "Our DFT code, r²SCAN DFPT Γ-point phonons, permittivity and Born charges with their ground state (16 atoms, 48 k-points, further k-points of its own for the field's response): 28 s on 16 vCPUs (AMD EPYC).", "pydefect, finite-size charge corrections, 17 runs: 1 to 3 s each on 4 vCPUs, summing to 43 s.", "Its runs, timed or not, include those on the perfect crystal, and the semilocal search for the defect's structures."]}}